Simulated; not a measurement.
{"formula": "Mg2Rh4GaSn", "space_group": "P4/mmm", "property": "Bader charges", "method": {"name": "r²SCAN, with Bader's analysis of the density", "program": "our DFT code", "known_error": "In our tests on over 100 crystals, our DFT code's and VASP's mean charges of an element differed by 0.01 e in the median, and by about 0.3 e at most, in perchlorates, where our DFT code's match a calculation with all the electrons."}, "notes": ["A Bader charge is not an oxidation state: in a salt it's usually smaller, and in an alloy it also counts how the atoms share the space.", "Our own script averages the atoms' charges, and gives any maximum of the density on a bond between two like atoms of a non-metal or metalloid to those atoms.", "Electrons between the atoms, as in an electride, count as an atom's unless the density has a maximum there.", "The values leave out spin–orbit coupling."], "values": {"mean_charges_e": {"Mg": 1.61, "Rh": -1.05, "Ga": 0.45, "Sn": 0.53}, "mean_basin_volumes_Å3": {"Mg": 5.0, "Rh": 19.7, "Ga": 12.5, "Sn": 16.1}}, "structure": {"cell": {"a": 4.361, "c": 6.174}, "sites": [["Mg", "1a", 0, 0, 0], ["Mg", "1d", 0.5, 0.5, 0.5], ["Rh", "4i", 0, 0.5, 0.2578], ["Ga", "1b", 0, 0, 0.5], ["Sn", "1c", 0.5, 0.5, 0]], "relaxed_in": "r²SCAN", "starting_structure": "a calculated one from the Open Quantum Materials Database"}, "ground_state": {"method": "r²SCAN", "program": "our DFT code", "energy_above_hull_meV_per_atom": 0, "magnetic_order": "none"}, "run_times": {"this_property": ["Our DFT code, r²SCAN single point with Bader charges (8 atoms, 720 k-points): 20 s on 4 vCPUs (AMD EPYC)."]}}